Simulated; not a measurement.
{"formula": "La2Y3Sc", "space_group": "C2/c", "property": "relaxed structure and formation energy", "method": {"name": "r²SCAN", "program": "dft", "known_error": "On alloys and other crystals with few anions or none in our tests, it missed measured formation enthalpies by 0.05 eV per atom and volumes by 1.5% on average. Its competing phases and elements may have used any of our builds. Put on one zero, their energies agreed within 0.13 meV per atom in nine of ten, but about one magnetic run in fifty ended in another state."}, "notes": ["A learned potential took the relaxation's first steps, and DFT finished it. No distortion of lower symmetry was looked for, except any that an order of spins or orbitals brings, so the crystal may be unstable against one.", "The hull is built from a list of measured and predicted phases of these elements, in the same method. Most of those were relaxed by a learned potential and then loosely by DFT, which in a few left the potential's cell as it was.", "In our tests the cohesive energies of 22 transition metals missed by 0.4 eV per atom on average, and a compound carries its elements' errors in proportion.", "The states at the Fermi level are averaged over about 0.1 eV.", "A label such as Y1 counts that element's sites, in the structure's order.", "The formation energy is relative to double hcp La, hcp Y (ferromagnetic in r²SCAN, unlike the real metal; the moments lower that metal by about 40 meV per Y atom) and hcp Sc (ferromagnetic in r²SCAN, unlike the real metal; the moments lower that metal by about 40 meV per Sc atom).", "Our list of phases has no other structure of this formula, so none was compared.", "r²SCAN can give a metal moments that are too large, or that the real one lacks, and can choose the wrong order."], "caution": "Some of these results are doubtful; see the notes after them.", "structure": {"cell": {"a": 9.056, "b": 9.982, "c": 9.061, "beta": 100.66}, "sites": [["La", "8f", 0.1252, 0.2481, 0.1258], ["Y", "4e", 0, 0.9071, 0.25], ["Y", "8f", 0.2411, 0.4208, 0.5015], ["Sc", "4e", 0, 0.5813, 0.25]], "relaxed_in": "r²SCAN", "before_relaxation": {"source": "a calculated one from the Alexandria database", "space_group": "C2/c", "cell": {"a": 8.968, "b": 9.872, "c": 8.998, "beta": 101.16}, "sites": [["La", "8f", 0.1258, 0.2492, 0.1249], ["Y", "4e", 0, 0.9096, 0.25], ["Y", "8f", 0.2421, 0.4198, 0.5002], ["Sc", "4e", 0, 0.5826, 0.25]]}}, "values": {"formation_energy_eV_per_atom": 0.094, "energy_above_hull_meV_per_atom": 94, "cohesive_energy_eV_per_atom": 3.95, "band_gap_eV": 0.0, "states_at_fermi_level_per_eV_per_atom": 1.14, "unenhanced_sommerfeld_coefficient_mJ_per_K2_per_mol_of_atoms": 2.69, "density_g_per_cm3": 4.86, "volume_Å3_per_atom": 33.54, "magnetic_order": "antiferromagnetic", "kind_of_order_is_decided_in_this_method": false, "net_moment_μB_per_formula_unit": 0.0, "dimensions_of_bonding": 3, "is_polar": false, "nearest_neighbours_Å": {"Y–Sc": 3.25, "La–La": 3.48}, "neighbours": {"La": "2 La at 3.48 and 3.49 Å, 9 Y at 3.71 to 3.84 Å and 3 Sc (1 at 3.75, 1 at 3.76 and 1 at 3.79 Å)", "Y1": "1 Sc at 3.25 Å, 4 Y (2 at 3.40 and 2 at 3.56 Å) and 6 La (2 at 3.72, 2 at 3.73 and 2 at 3.82 Å)", "Y2": "2 Sc at 3.27 and 3.41 Å, 3 Y (1 at 3.40, 1 at 3.41 and 1 at 3.56 Å) and 6 La at 3.71 to 3.84 Å", "Sc": "5 Y (1 at 3.25, 2 at 3.27 and 2 at 3.41 Å) and 6 La (2 at 3.75, 2 at 3.76 and 2 at 3.79 Å)"}, "lowest_mixture_of_other_formulas": [{"formula": "Y", "share_of_atoms": 0.5}, {"formula": "La", "share_of_atoms": 0.333}, {"formula": "Sc", "share_of_atoms": 0.167}], "energy_above_that_mixture_meV_per_atom": 94}, "notes_on_the_results": {"notes": ["The magnetic order is undecided, since the lowest states are too close to rank with confidence.", "In its magnetic order, a distortion shifts atoms by up to 0.07 Å, which is averaged out in the structure that is given."]}, "run_times": {"relaxation_and_ground_state": ["The learned potential PET-MAD, first guess at the structure, which DFT may not use (12 atoms): 10 s on 4 vCPUs (Intel Xeon).", "r²SCAN single point, 2 runs (12 atoms): 17 s (96 k-points, light settings) and 60 s (30 k-points, spin-polarised) on 4 vCPUs (AMD EPYC).", "r²SCAN single point, 18 runs (spin-polarised): from 22 s (12 atoms, 100 k-points, light settings) to 3.0 min (24 atoms, 150 k-points) on 16 vCPUs (AMD EPYC), summing to 23 min.", "r²SCAN relaxation, 2 runs (spin-polarised): 45 s (12 atoms, 96 k-points, 5 steps) and 2.5 min (24 atoms, 60 k-points, 6 steps) on 16 vCPUs (AMD EPYC).", "r²SCAN single point with band energies (24 atoms, 150 k-points, bands at 199 k-points, spin-polarised): 8.7 min on 16 vCPUs (AMD EPYC).", "Together these used 9.3 vCPU-hours."]}}